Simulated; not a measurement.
{"formula": "CsTiCl5", "space_group": "Imm2", "property": "refractive index and optical absorption", "method": {"name": "r²SCAN+rVV10 by independent particles, moved to HSE06's gap, without excitons, local fields, phonons or spin–orbit coupling", "program": "dft", "known_error": "In our tests on 54 crystals with direct gaps over 1.2 eV, it missed the refractive index measured below the gap by 3% on average, while Abbe numbers were about a quarter too high, and absorption near the edge was often only half the measured."}, "notes": ["The onsets share the error of HSE06's gap. We have no test on such crystals, and in our tests on other compounds of early transition metals HSE06 was usually wider than the measured gap, mostly an edge of absorption, by 0.4 to 1.0 eV.", "The remaining notes are on the crystal's structure and ground state.", "The gap of a halide in r²SCAN+rVV10 is typically 25 to 35% too narrow, by our tests."], "structure": {"cell": {"a": 7.92, "b": 10.309, "c": 6.309}, "sites": [["Cs", "2a", 0, 0, 0], ["Ti", "2b", 0, 0.5, -0.0098], ["Cl", "2b", 0, 0.5, 0.3445], ["Cl", "4c", 0.2077, 0, 0.4939], ["Cl", "4d", 0, 0.3129, 0.8075]], "relaxed_in": "r²SCAN+rVV10", "starting_structure": "a calculated one from the Alexandria database"}, "values": {"refractive_index_at_long_wavelengths": 1.7, "electronic_permittivity": 2.9, "refractive_index_at_589_nm": 1.76, "refractive_index_at_589_nm_by_polarisation": {"along a": 1.82, "along b": 1.71, "along c": 1.74}, "birefringence_at_long_wavelengths": 0.083, "birefringence_at_589_nm": 0.104, "abbe_number": 17, "onset_of_direct_absorption_at_1_per_μm_eV": 3.94, "onset_above_band_gap_eV": 0.07, "onset_of_direct_absorption_at_10_per_μm_eV": 4.06, "direct_absorption_at_589_nm_per_μm": 0, "efficiency_of_an_ideal_solar_cell_0.5_μm_thick_by_direct_absorption_percent": 0.1}, "ground_state": {"method": "r²SCAN+rVV10", "program": "dft", "energy_above_hull_meV_per_atom": 103, "magnetic_order": "none"}, "notes_on_the_results": {"notes": ["Every transition is moved up by 1.07 eV, which makes the least direct gap 3.93 eV, as in HSE06. The band gap in HSE06 is 3.87 eV, and without phonons nothing is absorbed between the two.", "The transition across r²SCAN+rVV10's least direct gap, at Γ, is weak: its Kane energy 2|p|²/m is 0.12 eV, as a mean over polarisations (0.00 along a, 0.20 along b and 0.17 along c). That is summed over the 2 transitions within about 0.03 eV of the lowest. The first transition at that point whose mean Kane energy is 1 eV or more lies 1.93 eV higher.", "The polarisations' onsets lie close together: their spread, from where one reaches 1 per μm to where all do, is 0.05 eV.", "Up to 11 eV, the mean ε₂, smoothed by 0.1 eV, has 7 peaks, of which the lowest in energy and the most prominent are 3.4 at 4.6 eV, 2.1 at 5.3 eV, 3.1 at 6.2 eV and 2.7 at 7.6 eV."]}, "run_times": {"this_property": ["HSE06 single point with band energies (7 atoms, 45 k-points, bands at 5 k-points): 17 s on 16 vCPUs (Intel Xeon).", "r²SCAN+rVV10 single point with independent-particle optics (7 atoms, 72 k-points, 36-point k-mesh for the optics, 77 bands, k·p interpolation between the k-points): 67 s on 4 vCPUs (Intel Xeon).", "r²SCAN+rVV10 single point with independent-particle optics (7 atoms, 72 k-points, 1 k-point for the optics, 23 empty bands): 64 s on 4 vCPUs (Intel Xeon).", "Together these used 13 vCPU-minutes."]}}